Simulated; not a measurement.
{"formula": "In4Se3S", "space_group": "P6_3mc", "property": "shifts of the vibrations at Γ with pressure", "method": {"name": "harmonic modes at Γ, from force constants by displacements in r²SCAN+rVV10, in cells with 2% less and more volume, with the shape and atoms relaxed", "program": "The DFT code, with our own scripts for the modes and their slopes", "known_error": "In our tests on 14 insulators without moments, half of 62 measured slopes, all under 10 cm⁻¹ per GPa, were met within 0.4, and nine in ten within 1.1."}, "notes": ["A Grüneisen parameter is −d ln ν/d ln V, and a slope is that times the frequency over the bulk modulus, both at zero pressure and 0 K.", "Under 50 cm⁻¹ neither a Grüneisen parameter nor a slope counts as a value, since a small error in the forces can change them much.", "In our tests, two codes' Grüneisen parameters differed by up to 0.15 for lines above 170 cm⁻¹, and mostly by up to 0.4 for those from 90 to 150, and none under 90 was compared. For a line near 90 cm⁻¹ that pressure softens fast, they were −5.9 and −4.4.", "Polar modes are taken at their transverse frequencies."], "caution": "Some of these results are doubtful; see the notes after them.", "values": {"highest_mode_slope_cm-1_per_GPa": 5.9, "highest_mode_gruneisen_parameter": 0.57, "least_gruneisen_parameter_of_modes_from_50_cm-1": 0.37, "modes": [{"frequency_cm-1": 12, "symmetry": "E2", "allowed_in": "Raman", "gruneisen_parameter": null, "slope_cm-1_per_GPa": null, "kinetic_energy_and_motion": "In 60%, Se 40%"}, {"frequency_cm-1": 13, "symmetry": "E2", "allowed_in": "Raman", "gruneisen_parameter": null, "slope_cm-1_per_GPa": null, "kinetic_energy_and_motion": "In 67%, Se 24%"}, {"frequency_cm-1": 19, "symmetry": "E1", "allowed_in": "Raman and infrared", "gruneisen_parameter": null, "slope_cm-1_per_GPa": null, "kinetic_energy_and_motion": "In 64%, Se 31%"}, {"frequency_cm-1": 23, "symmetry": "B1", "allowed_in": "neither Raman nor infrared", "gruneisen_parameter": null, "slope_cm-1_per_GPa": null, "kinetic_energy_and_motion": "In 61%, Se 38%"}, {"frequency_cm-1": 24, "symmetry": "B1", "allowed_in": "neither Raman nor infrared", "gruneisen_parameter": null, "slope_cm-1_per_GPa": null, "kinetic_energy_and_motion": "In 67%, Se 25%"}, {"frequency_cm-1": 34, "symmetry": "A1", "allowed_in": "Raman and infrared", "gruneisen_parameter": null, "slope_cm-1_per_GPa": null, "kinetic_energy_and_motion": "In 66%, Se 30%"}, {"frequency_cm-1": 38, "symmetry": "E1", "allowed_in": "Raman and infrared", "gruneisen_parameter": null, "slope_cm-1_per_GPa": null, "kinetic_energy_and_motion": "In 63%, Se 36%"}, {"frequency_cm-1": 39, "symmetry": "E2", "allowed_in": "Raman", "gruneisen_parameter": null, "slope_cm-1_per_GPa": null, "kinetic_energy_and_motion": "In 62%, Se 38%"}, {"frequency_cm-1": 43, "symmetry": "E2", "allowed_in": "Raman", "gruneisen_parameter": null, "slope_cm-1_per_GPa": null, "kinetic_energy_and_motion": "In 73%, Se 16%"}, {"frequency_cm-1": 43, "symmetry": "E1", "allowed_in": "Raman and infrared", "gruneisen_parameter": null, "slope_cm-1_per_GPa": null, "kinetic_energy_and_motion": "In 72%, Se 18%"}, {"frequency_cm-1": 111, "symmetry": "A1", "allowed_in": "Raman and infrared", "gruneisen_parameter": 0.9, "slope_cm-1_per_GPa": 3.7, "kinetic_energy_and_motion": "Se 66%, In 32%"}, {"frequency_cm-1": 112, "symmetry": "B1", "allowed_in": "neither Raman nor infrared", "gruneisen_parameter": 1.1, "slope_cm-1_per_GPa": 4.9, "kinetic_energy_and_motion": "Se 68%, In 32%"}, {"frequency_cm-1": 124, "symmetry": "B1", "allowed_in": "neither Raman nor infrared", "gruneisen_parameter": 1.1, "slope_cm-1_per_GPa": 5.2, "kinetic_energy_and_motion": "In 48%, Se 36%, S 16%"}, {"frequency_cm-1": 125, "symmetry": "A1", "allowed_in": "Raman and infrared", "gruneisen_parameter": 1.2, "slope_cm-1_per_GPa": 5.9, "kinetic_energy_and_motion": "In 47%, Se 38%"}, {"frequency_cm-1": 175, "symmetry": "E1", "allowed_in": "Raman and infrared", "gruneisen_parameter": 0.55, "slope_cm-1_per_GPa": 3.6, "kinetic_energy_and_motion": "Se 62%, In 38%; stretches In–Se"}, {"frequency_cm-1": 175, "symmetry": "E2", "allowed_in": "Raman", "gruneisen_parameter": 0.55, "slope_cm-1_per_GPa": 3.7, "kinetic_energy_and_motion": "Se 62%, In 38%; stretches In–Se"}, {"frequency_cm-1": 177, "symmetry": "E2", "allowed_in": "Raman", "gruneisen_parameter": 0.54, "slope_cm-1_per_GPa": 3.6, "kinetic_energy_and_motion": "Se 61%, In 39%; stretches In–Se"}, {"frequency_cm-1": 177, "symmetry": "E1", "allowed_in": "Raman and infrared", "gruneisen_parameter": 0.54, "slope_cm-1_per_GPa": 3.6, "kinetic_energy_and_motion": "Se 61%, In 39%; stretches In–Se"}, {"frequency_cm-1": 179, "symmetry": "E1", "allowed_in": "Raman and infrared", "gruneisen_parameter": 0.59, "slope_cm-1_per_GPa": 4.0, "kinetic_energy_and_motion": "Se 60%, In 40%; stretches In–Se"}, {"frequency_cm-1": 179, "symmetry": "E2", "allowed_in": "Raman", "gruneisen_parameter": 0.59, "slope_cm-1_per_GPa": 4.0, "kinetic_energy_and_motion": "Se 60%, In 40%; stretches In–Se"}, {"frequency_cm-1": 199, "symmetry": "A1", "allowed_in": "Raman and infrared", "gruneisen_parameter": 0.37, "slope_cm-1_per_GPa": 2.8, "kinetic_energy_and_motion": "Se 58%, In 40%; stretches In–Se"}, {"frequency_cm-1": 205, "symmetry": "B1", "allowed_in": "neither Raman nor infrared", "gruneisen_parameter": 0.49, "slope_cm-1_per_GPa": 3.8, "kinetic_energy_and_motion": "Se 60%, In 40%; stretches In–Se"}, {"frequency_cm-1": 217, "symmetry": "A1", "allowed_in": "Raman and infrared", "gruneisen_parameter": 0.5, "slope_cm-1_per_GPa": 4.1, "kinetic_energy_and_motion": "In 51%, Se 42%; stretches In–Se"}, {"frequency_cm-1": 218, "symmetry": "B1", "allowed_in": "neither Raman nor infrared", "gruneisen_parameter": 0.48, "slope_cm-1_per_GPa": 4.0, "kinetic_energy_and_motion": "In 54%, Se 41%; stretches In–Se"}, {"frequency_cm-1": 232, "symmetry": "A1", "allowed_in": "Raman and infrared", "gruneisen_parameter": 0.51, "slope_cm-1_per_GPa": 4.5, "kinetic_energy_and_motion": "In 68%, Se 32%; stretches In–Se"}, {"frequency_cm-1": 232, "symmetry": "B1", "allowed_in": "neither Raman nor infrared", "gruneisen_parameter": 0.51, "slope_cm-1_per_GPa": 4.5, "kinetic_energy_and_motion": "In 68%, Se 32%; stretches In–Se"}, {"frequency_cm-1": 245, "symmetry": "E1", "allowed_in": "Raman and infrared", "gruneisen_parameter": 0.68, "slope_cm-1_per_GPa": 6.4, "kinetic_energy_and_motion": "S 80%, In 20%; stretches In–S"}, {"frequency_cm-1": 245, "symmetry": "E2", "allowed_in": "Raman", "gruneisen_parameter": 0.68, "slope_cm-1_per_GPa": 6.4, "kinetic_energy_and_motion": "S 80%, In 20%; stretches In–S"}, {"frequency_cm-1": 267, "symmetry": "A1", "allowed_in": "Raman and infrared", "gruneisen_parameter": 0.54, "slope_cm-1_per_GPa": 5.5, "kinetic_energy_and_motion": "S 67%, In 32%; stretches In–S"}, {"frequency_cm-1": 270, "symmetry": "B1", "allowed_in": "neither Raman nor infrared", "gruneisen_parameter": 0.57, "slope_cm-1_per_GPa": 5.9, "kinetic_energy_and_motion": "S 70%, In 30%; stretches In–S"}], "bulk_modulus_GPa": 26, "percent_change_of_axes_for_1_percent_of_volume": {"a": 0.18, "c": 0.64}}, "structure": {"cell": {"a": 3.981, "c": 33.458}, "sites": [["In", "2a", 0, 0, 0], ["In", "2a", 0, 0, 0.0834], ["In", "2b", "1/3", "2/3", 0.2467], ["In", "2b", "1/3", "2/3", 0.3299], ["Se", "2a", 0, 0, 0.2083], ["Se", "2a", 0, 0, 0.3684], ["Se", "2b", "1/3", "2/3", 0.9615], ["S", "2b", "1/3", "2/3", 0.1164]], "relaxed_in": "r²SCAN+rVV10", "starting_structure": "a calculated one, made by putting other elements into a structure from the Materials Project or the Crystallography Open Database and relaxing it with the learned potential PET-OMat"}, "ground_state": {"method": "r²SCAN+rVV10", "program": "dft", "energy_above_hull_meV_per_atom": 8, "magnetic_order": "none"}, "notes_on_the_results": {"notes": ["The lowest frequency is too near zero to tell whether the crystal would distort, since for such a vibration a real one under 20 cm⁻¹ can't be told from an imaginary one.", "In its harmonic spectrum, by frozen waves, a mode at Γ or on the zone's boundary is too soft, beside the calculation's noise, to be sure of its frequency or that it's real.", "The remaining notes are on the crystal's structure and ground state.", "At its size, the gap in r²SCAN+rVV10 is typically 20 to 40% too narrow, by our tests, and can be under half the real one."]}, "run_times": {"this_property": ["r²SCAN+rVV10 relaxation in a fixed cell, 5 runs (16 atoms, 200 k-points): from 17 s (1 step) to 58 s (5 steps) on 16 vCPUs (AMD EPYC), summing to 3.1 min.", "r²SCAN+rVV10 finite-difference Γ-point phonons with their ground state, 4 runs (16 atoms): from 99 s (64 k-points) to 7.1 min (294 k-points) on 16 vCPUs (AMD EPYC), summing to 22 min.", "Together these used 6.7 vCPU-hours."]}}